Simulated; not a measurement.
{"material": "amorphous Ta₅₄Hf₄₆ oxide", "family": "optical oxide films and glasses", "design": {"base": "Ta", "second": "Hf", "second_percent": 46, "third": null, "third_percent": 0, "fourth": null, "fourth_percent": 0}, "nominal_atomic_percent": {"Hf": 14.07, "O": 69.42, "Ta": 16.51}, "method": "One cell of this glass, which learned potentials quenched from the melt and DFT then relaxed. One cell's values scatter about the glass's. Springs kept the hot anions from pairing. So fast a quench leaves more disorder than a real glass has, and the composition may really crystallise or unmix. VASP then calculated the cells in r²SCAN+rVV10 at one k-point, without spin. A cell counts as relaxed if no force is over 0.15 eV/Å. A learned potential proposes how the ions follow a strain or a field, and directions in which it slides are pinned. That can leave one cell's modulus a fifth too high. The moduli are Voigt's averages, an upper bound. Neighbours are counted within 1.32 times the cation's usual distance to its three nearest anions, and their means are over the cations. The mean bond length averages each kind of bond's median. The formation energy is from the elements' crystals and molecules, whose runs had their own cutoff and k-meshes, with no correction. The electrons' responses are plain r²SCAN's. The spectrum is of independent electrons on a finer mesh, with the empty bands raised by HSE06's shift. Tauc's line is fitted where α is 30,000 to 200,000 per cm, and no gap is given where it ends well below the cells' lowest transitions. The index is at 633 nm, from ε∞ in a finite field, with that spectrum's dispersion.", "check_against_measurements": {"summary": "Against measurements on dense films and bulk glasses of oxides and oxynitrides, this method's mean error, and its root-mean-square error in a change, were: density 1% low and 5% (45 cases); Young's modulus 18% low and 21% (29 cases); index 1% high and 3% (34 cases); dielectric constant κ 3% low and 37% (76 cases); Tauc gap 13% low and 23% (31 cases, and 1 with no value). Over amorphous materials of all sorts, they were 1% high and 2% for 50 bond lengths, and 1% high and 13% for 53 coordination numbers. No formation energy or thermal conductivity was compared.", "properties": {"density": {"bar": "met", "least_change_taken_as_resolved": "12%"}, "Young's modulus": {"bar": "missed, with an error in a change of 21% (23% among films), against a bar of 11% and 64% for predicting no change", "least_change_taken_as_resolved": "26%"}, "refractive index": {"bar": "missed, with an error in a change of 4.1% among films, against a bar of 3.5% and 19% for predicting no change", "least_change_taken_as_resolved": "7%"}, "dielectric constant κ": {"bar": "missed, with an error in a change of 37% (45% among films), against a bar of 15% and 90% for predicting no change", "least_change_taken_as_resolved": "57%"}, "Tauc gap": {"bar": "missed, with an error in a change of 23%, against a bar of 9% and 39% for predicting no change", "least_change_taken_as_resolved": "26%"}, "mean bond length": {"bar": "missed, with an error in a change of 2.7% among films, against a bar of 2% and 22% for predicting no change", "least_change_taken_as_resolved": "4%"}, "mean coordination number": {"bar": "missed, with an error in a change of 13% (15% among films), against a bar of 10% and 69% for predicting no change", "least_change_taken_as_resolved": "17%"}}}, "atoms_in_the_cell": {"Hf": 14, "O": 68, "Ta": 16}, "density_g_per_cm3": 8.211, "youngs_modulus_gpa": 103.113, "mean_coordination": 5.8, "mean_bond_length_angstrom": 2.019, "formation_energy_ev_per_atom": -3.312, "bulk_modulus_gpa": 73.344, "shear_modulus_gpa": 40.734, "failures": [], "structure_from_the_learned_potential": {"cubic_cell_side_angstrom": 11.029, "positions_angstrom": {"Hf": [[6.925, 4.749, 1.197], [4.542, 3.476, 5.814], [0.779, 0.189, 0.686], [10.961, 8.606, 9.426], [5.522, 5.598, 8.998], [8.485, 7.147, 6.955], [7.672, 7.954, 10.098], [4.546, 2.083, 2.415], [2.127, 8.147, 2.323], [2.21, 9.737, 7.454], [8.222, 9.999, 5.441], [7.215, 3.212, 4.008], [3.848, 5.513, 0.806], [5.721, 10.038, 7.571]], "O": [[8.614, 10.484, 3.327], [1.679, 10.814, 5.774], [9.529, 8.148, 0.04], [0.022, 0.308, 2.53], [10.362, 1.926, 0.232], [7.175, 0.383, 6.771], [0.945, 8.016, 4.025], [6.936, 8.016, 2.987], [1.958, 9.82, 1.328], [4.909, 0.482, 8.891], [7.687, 4.977, 3.074], [0.498, 6.583, 9.483], [9.027, 2.428, 8.556], [7.15, 8.799, 6.775], [6.808, 9.761, 9.289], [5.914, 3.114, 7.379], [0.347, 9.28, 7.647], [3.654, 3.746, 1.815], [4.553, 9.852, 10.84], [2.686, 6.021, 2.575], [5.739, 4.578, 4.619], [5.461, 5.892, 2.098], [4.302, 10.429, 6.059], [9.083, 8.197, 8.622], [1.952, 1.77, 0.051], [6.405, 9.95, 4.479], [8.025, 3.597, 10.944], [3.529, 6.167, 9.625], [3.066, 5.003, 5.069], [4.73, 5.417, 7.155], [3.278, 0.581, 3.579], [5.452, 4.642, 10.759], [4.256, 8.783, 8.174], [0.573, 3.756, 9.407], [8.872, 2.313, 3.201], [3.713, 8.829, 3.497], [3.443, 7.546, 0.797], [7.038, 1.378, 9.369], [3.164, 2.909, 4.01], [5.524, 10.949, 2.429], [6.313, 2.929, 2.139], [5.637, 7.357, 10.037], [10.785, 10.364, 10.351], [1.027, 3.355, 2.182], [9.632, 0.363, 5.524], [4.881, 7.064, 4.97], [0.541, 5.285, 4.114], [3.346, 3.29, 9.087], [10.204, 6.292, 6.345], [7.53, 6.391, 5.353], [2.084, 8.784, 9.507], [2.325, 0.439, 8.628], [9.363, 8.399, 5.331], [7.354, 6.275, 8.506], [8.126, 2.898, 5.812], [0.516, 2.148, 4.622], [7.043, 9.358, 0.629], [5.522, 2.069, 4.508], [2.025, 4.809, 0.106], [0.61, 7.272, 1.271], [7.639, 0.776, 0.6], [4.7, 1.41, 0.275], [2.104, 5.609, 7.358], [9.537, 6.89, 2.981], [3.066, 2.211, 6.462], [10.317, 4.829, 0.714], [7.948, 6.348, 0.464], [2.55, 8.075, 6.282]], "Ta": [[3.828, 8.339, 10.097], [9.913, 6.645, 1.159], [0.581, 3.485, 0.299], [10.6, 6.926, 4.59], [2.07, 4.445, 3.348], [7.085, 9.795, 2.463], [8.597, 1.994, 10.426], [6.324, 6.376, 3.953], [4.525, 10.27, 4.194], [3.381, 1.578, 9.661], [1.716, 5.266, 9.139], [3.434, 6.483, 6.178], [7.523, 2.14, 7.394], [6.093, 0.081, 10.59], [10.076, 1.119, 3.87], [2.179, 1.389, 5.074]]}}, "structure_relaxed_by_dft": {"cubic_cell_side_angstrom": 10.944, "positions_angstrom": {"Hf": [[6.897, 4.59, 1.151], [4.365, 3.687, 5.625], [0.841, 0.251, 0.81], [10.79, 8.487, 9.544], [5.526, 5.183, 8.818], [8.42, 7.107, 6.905], [7.471, 7.768, 10.011], [4.548, 2.087, 2.441], [2.071, 8.099, 2.156], [1.814, 9.724, 7.365], [8.169, 10.039, 5.405], [7.19, 3.26, 4.042], [3.883, 5.467, 0.746], [5.617, 9.862, 7.421]], "O": [[8.636, 10.56, 3.344], [1.442, 10.8, 5.679], [9.219, 8.194, 0.136], [0.209, 0.379, 2.711], [10.33, 1.888, 0.429], [6.992, 0.391, 6.761], [0.934, 8.03, 3.866], [7.003, 8.09, 2.922], [2.121, 9.85, 1.295], [4.862, 0.431, 8.714], [7.665, 4.975, 2.997], [0.434, 6.458, 9.387], [9.082, 2.151, 8.642], [7.125, 8.749, 6.636], [6.606, 9.477, 9.141], [6.227, 3.33, 8.045], [0.007, 9.394, 7.773], [3.702, 3.754, 1.856], [4.349, 9.67, 10.462], [2.566, 6.017, 2.424], [5.763, 4.657, 4.58], [5.47, 5.896, 2.05], [4.18, 10.25, 5.936], [8.989, 8.011, 8.646], [1.987, 1.779, 0.036], [6.388, 10.016, 4.346], [8.006, 3.319, 10.934], [3.528, 5.924, 9.458], [3.115, 5.243, 4.969], [4.671, 5.238, 7.01], [3.263, 0.621, 3.578], [5.412, 4.436, 10.717], [4.379, 8.13, 7.789], [0.531, 3.66, 9.326], [8.93, 2.446, 3.294], [3.7, 8.693, 3.315], [3.292, 7.448, 0.595], [7.091, 1.052, 9.418], [3.102, 2.999, 4.068], [5.427, 10.902, 2.335], [6.356, 2.838, 2.155], [5.535, 7.028, 10.079], [10.695, 10.274, 10.468], [1.084, 3.322, 2.198], [9.508, 0.542, 5.631], [4.97, 7.171, 4.979], [0.474, 5.298, 4.104], [3.332, 3.263, 8.953], [10.19, 6.334, 6.345], [7.657, 6.403, 5.164], [2.047, 8.568, 9.183], [2.227, 0.421, 8.535], [9.376, 8.474, 5.31], [7.203, 6.211, 8.341], [7.919, 2.938, 5.926], [0.586, 2.316, 4.757], [6.706, 9.188, 0.595], [5.454, 2.165, 4.451], [2.028, 4.757, 0.062], [0.508, 7.467, 0.964], [7.595, 0.489, 0.81], [4.676, 1.326, 0.198], [2.138, 5.682, 7.257], [9.477, 6.921, 2.953], [3.227, 2.152, 6.449], [10.282, 4.828, 0.772], [7.956, 6.133, 0.355], [2.307, 8.111, 6.161]], "Ta": [[3.805, 8.04, 9.784], [9.768, 6.639, 1.145], [0.598, 3.481, 0.322], [10.513, 7.002, 4.581], [2.006, 4.519, 3.367], [7.115, 9.919, 2.362], [8.609, 1.697, 10.507], [6.358, 6.452, 3.829], [4.472, 10.13, 4.075], [3.363, 1.541, 9.522], [1.68, 5.164, 8.99], [3.51, 6.73, 6.24], [7.529, 2.091, 7.542], [5.946, 10.833, 10.519], [10.099, 1.232, 3.985], [2.216, 1.412, 5.096]]}}, "run_times": ["melt and quench on the learned potential PET-MAD-S 1.6, 5 runs (98 to 102 atoms): 3,656 to 4,637 s each on 4 vCPUs (Intel Xeon).", "r²SCAN+rVV10 relaxation in VASP, 6 runs (98 to 102 atoms): 381 to 978 s each on 16 vCPUs (AMD EPYC, Intel Xeon).", "r²SCAN response to a field in VASP, 4 runs (98 atoms): 1,253 to 2,201 s each on 16 vCPUs (AMD EPYC, Intel Xeon).", "r²SCAN+rVV10 force constants in VASP, 4 runs (98 atoms): 542 to 942 s each on 16 vCPUs (AMD EPYC, Intel Xeon).", "r²SCAN+rVV10 elastic constants in VASP, 6 runs (98 to 102 atoms): 823 to 1,348 s each on 16 vCPUs (AMD EPYC, Intel Xeon).", "HSE06 levels in VASP, 4 runs (98 atoms): 168 to 307 s each on 16 vCPUs (AMD EPYC, Intel Xeon).", "r²SCAN optical spectrum in VASP, 4 runs (98 atoms): 431 to 757 s each on 16 vCPUs (AMD EPYC, Intel Xeon).", "melt and quench on the learned potential PET-MAD-S 1.6 (with VASP's single points, to correct its pressure) (98 atoms): 11,894 s on 4 vCPUs (AMD EPYC)."]}